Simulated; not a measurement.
{"formula": "Pr6Fe13Bi", "space_group": "I4/mcm", "property": "orbital make-up of the electronic states", "method": {"name": "r²SCAN, with Löwdin's projections of the states", "program": "our DFT code", "known_error": "In our tests on 61 crystals, our DFT code and VASP agreed within 0.05 eV on a centre and 1 point on a share nine times in ten, but another choice of orbitals often changes a share by 10 to 60% of itself, and typically moves a centre by 0.1 eV, or by 0.3 for an early metal's d and 0.7 for a metal's p."}, "notes": ["Our DFT code projects the states on free atoms' orbitals, made orthogonal by Löwdin's method, and our own script averages over energy, so counts and shares are approximate.", "A shell's centre is the mean energy of the middle 80% of its filled states, over all its element's atoms, and its marks are the means around their 10% and 90% points. Its count includes its share of the bonds, so a formally empty shell has one too.", "Energies are from the Fermi level, and states are counted down to −12 eV, or −17 for Pr 5d, Bi 6s and Bi 6p. A shell may have gaps between its marks, so its centre is a mean and needn't be a level. Weight in a distant band can pull a mark far out, and the centre too.", "Densities of states are of both spins, and are converged to about 5%, except beside narrow peaks and in dips. Those at the Fermi level are averaged over about 0.1 eV, so beside a steep edge they take in its tail.", "The rest of the states lies in shells that aren't named, such as most elements' outer s, or in no orbital, as between the atoms. Most metals' empty p shells aren't projected on, so their neighbours' counts and shares take in part of that weight.", "The d shell of Pr is wide enough to take in part of the neighbours' states, so its weight in the filled states and at the Fermi level can be too high.", "These states are calculated without spin–orbit coupling, which would split Bi 6p.", "The remaining notes are on the crystal's structure and ground state.", "Pr is calculated as trivalent, with its 4f electrons held in the core, so their moment and levels are left out. Its PAW file is pslibrary's, regenerated with an added f projector that was set by agreement with VASP.", "r²SCAN puts the magnetic metals Cr, Fe and Co too low in energy beside many of their compounds, so one that has been made can seem unstable, most of all where that element is among its competing phases.", "r²SCAN can give a metal moments that are too large, or that the real one lacks, and can choose the wrong order."], "structure": {"cell": {"a": 8.178, "c": 23.882}, "sites": [["Pr", "8f", 0, 0, 0.1042], ["Pr", "16l", 0.1616, 0.6616, 0.1855], ["Fe", "4d", 0, 0.5, 0], ["Fe", "16k", 0.0672, 0.2095, 0], ["Fe", "16l", 0.1119, 0.6119, 0.4086], ["Fe", "16l", 0.1781, 0.6781, 0.057], ["Bi", "4a", 0, 0, 0.25]], "relaxed_in": "r²SCAN", "starting_structure": "a calculated one from the Materials Project"}, "values": {"filled_shells": {"Pr 5d": {"electrons_per_atom": 2.4, "centre_eV": -1.54, "lower_mark_eV": -3.8, "upper_mark_eV": -0.3}, "Fe 3d": {"electrons_per_atom": 6.7, "centre_eV": -2.54, "lower_mark_eV": -4.4, "upper_mark_eV": -0.9}, "Bi 6s": {"electrons_per_atom": 1.6, "centre_eV": -11.13, "lower_mark_eV": -11.2, "upper_mark_eV": -10.3}, "Bi 6p": {"electrons_per_atom": 3.7, "centre_eV": -2.72, "lower_mark_eV": -3.5, "upper_mark_eV": -1.3}}, "states_at_the_fermi_level_per_eV_per_atom": 0.69, "mean_states_per_eV_per_atom_in_ranges_from_the_fermi_level": {"−1.5 to 0 eV": 1.19, "−0.3 to 0 eV": 0.75, "0 to 0.3 eV": 0.76, "0 to 1.5 eV": 0.93}, "shares_at_the_fermi_level_percent": {"Fe 3d": 45, "Pr 5d": 34, "Bi 6p": 1, "the rest": 20}, "states_at_the_fermi_level_per_eV_per_atom_of_its_element": {"Pr 5d": 0.77, "Fe 3d": 0.48, "Bi 6s": 0.019, "Bi 6p": 0.15}}, "ground_state": {"method": "r²SCAN", "program": "our DFT code", "energy_above_hull_meV_per_atom": 28, "magnetic_order_without_4f_moments": "antiferromagnetic"}, "notes_on_the_results": {"notes": ["Within 1.5 eV of the Fermi level the density of states, per eV and atom and averaged over about 0.1 eV, is highest (1.68) at −1.45 eV. Within 1.5 eV of the Fermi level it is lowest (0.48) at +0.45 eV."]}, "run_times": {"this_property": ["Our DFT code, r²SCAN single point with density of states (80 atoms, 75 k-points, 192-point k-mesh for the density of states, spin-polarised): 44 min on 16 vCPUs (Intel Xeon)."]}}